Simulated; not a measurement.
{"formula": "La4Pt2Bi", "space_group": "Cmcm", "property": "electric field gradients and quadrupole couplings", "method": {"name": "r²SCAN", "program": "our DFT code", "known_error": "In our tests on 74 crystals, 83 quadrupole couplings of various elements lay typically 10% from the measured ones, and within 25% four times in five, though small ones can be far off."}, "notes": ["The gradients are for atoms at rest. Vzz is the tensor's principal value of largest size. A coupling is the size of eQVzz/h, for the isotope's tabulated quadrupole moment Q (Stone, IAEA, INDC(NDS)-0833, 2021, and for Bi arXiv:2503.19488). A site's number counts its element's sites in the structure's order. The gradients are calculated with harder PAW data than usual, which can change the gradients at elements other than Bi by about a tenth.", "Spin–orbit coupling is left out, which can move the gradients at and beside Pt and Bi. In our tests it moved some heavy elements' by next to nothing, and Bi's in Bi₂Se₃ by over half.", "The gradient at Pt is what is left of large parts that cancel. In our repeats of gradients over 0.3 × 10²¹ V/m² that passed our other checks, our DFT code's and VASP's sizes differed by over a quarter at 3 of 36 sites of Pd and 12 of 55 of Pt.", "At La1, La2, La3 and Pt, a coarser mesh of k-points may change the gradient by up to a quarter, or by 0.04 × 10²¹ V/m² where it is small."], "caution": "The crystal's structure or ground state is in some doubt; see the notes after the results.", "structure": {"cell": {"a": 4.385, "b": 14.11, "c": 14.582}, "sites": [["La", "4a", 0, 0, 0], ["La", "4c", 0, 0.4381, 0.25], ["La", "8f", 0, 0.2651, 0.6127], ["Pt", "8f", 0, 0.3693, 0.0592], ["Bi", "4c", 0, 0.1127, 0.25]], "relaxed_in": "r²SCAN", "starting_structure": "a calculated one from the Alexandria database"}, "values": {"sites": {"La1": {"Vzz_1e21_V_per_m2": 8.61, "asymmetry": 0.01, "isotope": "139La", "quadrupole_coupling_size_MHz": 42.9, "highest_NQR_line_MHz": 9.19}, "La2": {"Vzz_1e21_V_per_m2": -0.89, "asymmetry": 0.19, "isotope": "139La", "quadrupole_coupling_size_MHz": 4.43, "highest_NQR_line_MHz": 0.945}, "La3": {"Vzz_1e21_V_per_m2": 11.2, "asymmetry": 0.16, "isotope": "139La", "quadrupole_coupling_size_MHz": 55.9, "highest_NQR_line_MHz": 12.0}, "Bi": {"Vzz_1e21_V_per_m2": -16.5, "asymmetry": 0.64, "Vzz_axis": "along a", "isotope": "209Bi", "quadrupole_coupling_size_MHz": 169, "highest_NQR_line_MHz": 27.1}}}, "ground_state": {"method": "r²SCAN", "program": "our DFT code", "energy_above_hull_meV_per_atom": 33, "magnetic_order": "none"}, "notes_on_the_results": {"notes": ["By Löwdin's projections, Bi's p orbital along the axis of Vzz holds 1.30 electrons, and the two across it 1.30 each on average. These counts move charge from anions to cations, so they compare only between sites with like neighbours, and to about 0.03 electron. In our tests an imbalance of under 0.2 electron followed the gradient poorly.", "The remaining notes are on the crystal's structure and ground state.", "No moments are counted, by the atomic spheres and the net moment, but the run that gives the ground state's energy is spin-polarised, which the real crystal may not be. Its spin density's absolute value adds up to 0.08 μB per atom. Other results here may be for a state without spin."]}, "run_times": {"this_property": ["Our DFT code, r²SCAN single point with electric field gradients, 2 runs (14 atoms, 800 eV cutoff): 37 s (192 k-points) and 77 s (450 k-points) on 16 vCPUs (AMD EPYC).", "Our DFT code, r²SCAN single point (14 atoms, 192 k-points, spin-polarised): 1.8 min on 16 vCPUs (AMD EPYC).", "Together these used 59 vCPU-minutes."]}}